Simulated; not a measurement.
{"title": "InCl₃ leaving (*As)(*AsCl)(*Cl)₂InCl, on bare InAs(110) (after 3 Cl₂)", "sort": "desorption of a product", "process": "chemical etching, by neutral molecules or atoms in a vacuum, with no ions, light or solvent", "equation": "(*As)(*AsCl)(*Cl)₂InCl → the surface without it + InCl₃(g)", "notation": "A star marks an atom that is bound to the rest of the solid, a dot a dangling bond, and (g) one molecule or atom in the gas.", "surface": "bare InAs(110). The surface had already been through *In + *As + Cl₂(g) → *In–Cl + *As–Cl. Then came *InCl + *As + Cl₂(g) → *InCl–Cl + *As–Cl. Then came *InCl₂ + *As + Cl₂(g) → *InCl₂–Cl + *As–Cl. Each earlier step gave the lowest such product that a search found, whatever its barrier. A freer search of one of those steps ended with another bond broken, and the search for this step didn't start from that form, whatever its energy.", "series": [{"series": "A surface atom desorbs with its end groups (the earlier steps: 3 × Cl₂ on one cation; what leaves with it: Cl₃)", "what_changes": "the surface and its site", "here": "bare InAs(110); In"}, {"series": "A surface atom desorbs with its end groups (the surface: bare InAs(110); the earlier steps: 3 × X₂ on one In; what leaves with it: X₃; the atom: In)", "what_changes": "the halogen X", "here": "Cl"}], "method": {"slab": "The slab was cut from the bulk crystal, with 5 atomic layers and a bare, relaxed back. The lowest 2 are held. For this record DFT relaxed all but the 24 held atoms of the slab's 66 (In₃₀As₃₀Cl₆), in a periodic cell of 12.90 by 12.16 Å at 90° (1.57 nm²) that is 25 Å high.", "dft": "Plane-wave PAW DFT, with a cutoff of 510 eV (around which the plane waves fade out), a 2×2 mesh of k-points shifted from Γ by 0.5 and 0.5 of a step, Gaussian smearing of 0.01 eV and a dipole correction. Each gas is one molecule in a box, at the same cutoff. Structures were converged on r²SCAN+rVV10's own forces, to 0.03 eV/Å unless a doubt says otherwise, by our optimiser, in which a learned potential only chooses the next point. Each energy is then a single point with a search for lower electronic states, magnetic ones included. The values in HSE06-D3(BJ), rev-vdW-DF2, RPBE and ωB97M-V are such single points on r²SCAN+rVV10's structures, and not those methods' own minima or saddles. RPBE has no dispersion term, so can put a state that dispersion binds, as it does a large adsorbed molecule, far too high.", "search": "Paths were searched with the potential PET-MAD (PET-MAD-S 1.6, learned from r²SCAN without spin), with D3(BJ) added. From 1 choice of reacting atoms it relaxed 117 poses with the bonds half made, tried to climb from 11 of them to saddles, and drove the bonds from 26 other starts, and found 3 paths, repeats included. One of the lowest paths was then tried in DFT. Each saddle has a negative curvature in DFT, and was followed down on both sides. A lower path, or another reaction altogether, may exist. Beside those counts, a second search from 32 new starts, with another learned potential, offered DFT no further path. The lowest product was also sought by a second search, from new starts.", "zero_point_terms": "They are harmonic, from the vibrations of 18 atoms at and around the reacting bonds, with all the others held.", "warnings": "The optimiser's points go through the program's interface for dynamics, which can warn of a trajectory's energy whenever the search jumps to an unrelated structure. A real change of electronic state at a given structure shows against its single point, and is then listed as a doubt."}, "known_errors": ["This sort of step hasn't been checked against measurements. Where 17 saddles from the same search were set against experiments, mostly for small molecules on silicon and metals, r²SCAN+rVV10's energy from the gas was off by 0.38 eV on average (70% of their mean size), and too low in 16.", "In a random 44 steps with a whole barrier, a harder search from another seed moved that by a mean 0.04 eV (3%), and lowered no highest saddle by over 0.05 eV, but in two it found only a barrier 0.3 or 0.5 eV (5 or 48%) higher. Of eight with a partial or stray path, it lowered one by 1.05 eV (75% of those barriers' mean). Of 11 with no barrier, it gave a saddle in one. ", "Energies are electronic ones, extrapolated to no smearing, with no zero-point, thermal or entropy terms and no spin–orbit coupling. They hold for this slab and coverage, and the slab's size wasn't varied for this case.", "A surface that earlier steps prepared may not be in its lowest form. "], "reacting_bonds": {"mechanism_searched": "The reacting In atom and its Cl₃ are drawn away from every atom that holds them. They may rest on others before they desorb.", "site_and_mechanism": "directly", "bonds_to_break": ["In49–As43", "In49–As59", "Cl61–In53", "Cl63–As55"]}, "outcome": "One saddle was found on the path. After that the atoms had to be dragged into the product's bonding, and fell out of it when they were let go, so the path's end is no minimum. The path's end lies 0.76 eV above the saddle, so the whole step needs more than its barrier. The step's largest rise is from intermediate 1 to the products apart.", "values": [{"quantity": "barrier, for a part of the step"}, {"quantity": "largest rise", "definition": "Each method's own largest rise from one state to a later one, between the reactants and the products, among the states that it calculated. In r²SCAN+rVV10 it's from intermediate 1 to the products apart.", "eV": {"r²SCAN+rVV10": 1.59, "HSE06-D3(BJ)": 1.85, "rev-vdW-DF2": 1.38, "RPBE": 0.32, "ωB97M-V": 1.79}, "agreement": "The slab's 4 methods with dispersion span 0.47 eV, or 30% of r²SCAN+rVV10's value.", "zero_point_term_to_add_eV": {"r²SCAN+rVV10": -0.02}}, {"quantity": "reaction energy"}], "notes": ["Where two minima follow each other on the path, the saddle between them wasn't located. They can differ in conformation or in bonding.", "A separate search over sites and conformers found no product of this equation alone that lies more than 0.05 eV below this path's.", "No rate is given, since the barrier or the vibrations that were calculated don't support one."], "states": {"about": "All of these are r²SCAN+rVV10's, unless a key names another method. An atom's number is its place in the cell, and a bonded neighbour is any atom within about 1.3 times the sum of the covalent radii, which at a saddle can be a mere contact. Energies count from the surface before the step, with any arriving gas far away. An imaginary wavenumber is from DFT's curvature along a direction that the optimiser's model gave, so its size is a lower limit. A slab's gap and edges are those of the whole thin slab at its k-points, surface states and underside included, so they aren't the material's own. Those points omit Γ, so they can overstate even the slab's gap, and serve only to compare states. Where a molecule has no bound empty level, its LUMO is a state of its box. The dipole is the whole cell's, and is positive where its positive end is on top.", "in_order": [{"state": "the surface before the step", "is": "a minimum", "energy_eV": 0.0, "lengths_Å": {"In49–As43": 2.73, "In49–As59": 2.67, "Cl61–In53": 2.48, "Cl63–As55": 2.37}, "bonded_neighbours_Å": {"As43": "In37 2.61, In39 2.65, In28 2.69, In49 2.73", "In49": "Cl65 2.34, Cl63 2.65, Cl61 2.80, As59 2.67, As43 2.73", "In53": "Cl61 2.48, As57 2.57, As47 2.61, As59 2.68", "As55": "Cl63 2.37, In51 2.63, In40 2.69", "As59": "Cl66 2.22, In38 2.66, In49 2.67, In53 2.68", "Cl61": "In53 2.48, In49 2.80", "Cl63": "As55 2.37, In49 2.65"}, "bader_charges_e": {"As43": -0.8, "In49": 1.29, "In53": 0.92, "As55": 0.06, "As59": -0.17, "Cl61": -0.64, "Cl63": -0.59}, "gap_eV": {"r²SCAN+rVV10": 1.6, "HSE06-D3(BJ)": 1.94}, "band_edges_from_the_vacuum_eV": {"r²SCAN+rVV10": {"highest_filled": -6.29, "lowest_empty": -4.7}, "HSE06-D3(BJ)": {"highest_filled": -6.5, "lowest_empty": -4.55}}, "dipole_e_Å": -0.79}, {"state": "the path's start", "is": "a minimum", "energy_eV": 0.0, "lengths_Å": {"In49–As43": 2.72, "In49–As59": 2.67, "Cl61–In53": 2.48, "Cl63–As55": 2.37}}, {"state": "the saddle", "is": "a saddle", "energy_eV": 0.56, "lengths_Å": {"In49–As43": 3.01, "In49–As59": 3.87, "Cl61–In53": 2.61, "Cl63–As55": 2.94}, "imaginary_wavenumber_per_cm": 40, "bonded_neighbours_Å": {"As43": "In37 2.61, In39 2.64, In28 2.71, In49 3.01", "In49": "Cl65 2.37, Cl63 2.46, Cl61 2.54, As60 2.90, As43 3.01", "In53": "Cl61 2.61, As57 2.62, As59 2.66, As47 2.66", "As55": "Cl62 2.39, In51 2.67, In40 2.71", "As59": "Cl66 2.27, In38 2.60, In53 2.66", "Cl61": "In49 2.54, In53 2.61", "Cl63": "In49 2.46"}, "bader_charges_e": {"As43": -0.78, "In49": 1.44, "In53": 0.88, "As55": 0.07, "As59": -0.02, "Cl61": -0.62, "Cl63": -0.61}, "gap_eV": {"r²SCAN+rVV10": 1.3, "HSE06-D3(BJ)": 1.64}, "dipole_e_Å": -0.82, "other_bonds_since_the_reactants": "In49–As60 formed"}, {"state": "intermediate 1", "is": "a minimum", "energy_eV": -0.27, "lengths_Å": {"In49–As43": 4.77, "In49–As59": 4.99, "Cl61–In53": 2.64, "Cl63–As55": 4.13}, "bonded_neighbours_Å": {"As43": "In39 2.61, In28 2.62, In37 2.63", "In49": "Cl65 2.33, Cl63 2.36, Cl61 2.51, As60 2.63", "In53": "As57 2.62, As47 2.67, As59 2.68, Cl61 2.64", "As55": "Cl62 2.27, In51 2.64, In40 2.65", "As59": "Cl66 2.31, In38 2.66, In53 2.68", "Cl61": "In49 2.51, In53 2.64", "Cl63": "In49 2.36"}, "bader_charges_e": {"As43": -0.64, "In49": 1.46, "In53": 0.88, "As55": 0.03, "As59": 0.03, "Cl61": -0.64, "Cl63": -0.61}, "gap_eV": {"r²SCAN+rVV10": 1.52, "HSE06-D3(BJ)": 1.88}, "dipole_e_Å": -0.77, "other_bonds_since_the_reactants": "In49–As60, In54–Cl66 and As55–Cl62 formed, and In52–Cl62 parted"}, {"state": "the path's end", "is": "no minimum, but the point to which the atoms were dragged", "lengths_Å": {"In49–As43": 6.74, "In49–As59": 5.9, "Cl61–In53": 4.78, "Cl63–As55": 5.25}, "other_bonds_since_the_reactants": "As55–Cl62 formed, and In52–Cl62 parted"}, {"state": "the surface after the step", "is": "a minimum", "bonded_neighbours_Å": {"As43": "As55 2.57, In28 2.64, In39 2.65, In37 2.86", "In53": "As57 2.59, As47 2.64, As59 2.64", "As55": "As43 2.57, In51 2.66, In40 2.77", "As59": "Cl66 2.27, In53 2.64, In38 2.67"}, "bader_charges_e": {"As43": -0.6, "In53": 0.7, "As55": -0.3, "As59": -0.02}, "gap_eV": {"r²SCAN+rVV10": 1.28, "HSE06-D3(BJ)": 1.63}, "band_edges_from_the_vacuum_eV": {"r²SCAN+rVV10": {"highest_filled": -5.99, "lowest_empty": -4.71}, "HSE06-D3(BJ)": {"highest_filled": -6.17, "lowest_empty": -4.54}}, "dipole_e_Å": -0.5, "other_bonds_since_the_reactants": "As43–As55 formed"}, {"state": "the leaving gas", "is": "a molecule of InCl₃", "bonded_neighbours_Å": {"In49": "Cl61 2.30, Cl63 2.30, Cl65 2.30", "Cl61": "In49 2.30", "Cl63": "In49 2.30"}, "bader_charges_e": {"In49": 1.62, "Cl61": -0.54, "Cl63": -0.54}, "homo_lumo_gap_eV": {"r²SCAN+rVV10": 4.79, "HSE06-D3(BJ)": 5.73}}]}, "structures": {"about": "Positions in Å of the reacting groups and the atoms that hold them, with the vacuum along +z. The minima and saddles are r²SCAN+rVV10's. The slab is periodic in its plane, so two bonded atoms may be printed a cell apart.", "the path's start": "In28 4.28 12.11 10.65; In37 2.05 8.94 12.71; In38 2.30 15.32 12.48; In39 6.38 9.29 12.81; In40 6.60 15.08 12.86; As43 4.08 10.59 12.86; As47 -0.06 10.55 12.65; In49 3.47 11.37 15.39; In51 8.96 12.80 14.52; In53 0.01 12.39 14.51; As55 6.91 14.20 15.39; As57 -1.82 14.06 15.18; As59 2.37 13.66 14.56; As60 2.10 7.82 15.17; Cl61 0.85 10.91 16.31; Cl62 8.37 16.45 16.26; Cl63 6.03 12.00 15.42; Cl65 3.97 10.23 17.38; Cl66 1.99 15.10 16.21", "the saddle": "In28 4.27 12.09 10.68; In37 2.13 9.06 12.54; In38 2.23 15.16 12.57; In39 6.30 9.30 12.75; In40 6.55 15.10 12.80; As43 4.09 10.72 13.02; As47 -0.02 10.61 12.77; In49 3.45 10.25 15.92; In51 8.84 12.74 14.57; In53 0.25 12.54 14.58; As55 6.77 14.24 15.35; As57 -1.87 13.96 15.18; As59 2.57 13.83 14.77; As60 2.17 7.84 14.93; Cl61 1.10 11.01 16.51; Cl62 8.09 16.10 16.07; Cl63 5.32 11.82 16.18; Cl65 3.79 9.05 17.93; Cl66 1.92 15.66 15.96", "the surface after the step": "In28 4.36 12.16 10.57; In37 2.28 9.30 13.01; In38 1.96 15.12 12.71; In39 6.51 9.17 12.53; In40 6.23 14.91 12.77; As43 4.61 10.97 12.91; As47 0.00 10.66 12.81; In51 -4.68 12.42 14.30; In53 -0.48 12.69 14.43; As55 5.59 12.79 14.44; As57 -2.66 13.89 15.13; As59 1.78 13.90 15.08; As60 2.14 7.80 15.22; Cl62 8.29 16.74 16.66; Cl66 0.91 15.74 16.08"}, "run_times": ["search for the lowest product with the learned potential PET-MAD and D3(BJ), 6 runs (62 to 66 atoms): 89 to 208 s each on 16 vCPUs (AMD EPYC, Intel Xeon).", "r²SCAN+rVV10 relaxation, with the learned potential PET-MAD choosing the steps, 17 runs (60 to 66 atoms): 51 to 182 s each on 16 vCPUs (AMD EPYC, Intel Xeon).", "r²SCAN+rVV10 single point, with a search for lower electronic states, 22 runs (60 to 66 atoms): 103 to 560 s each on 16 vCPUs (AMD EPYC, Intel Xeon, Intel Xeon 6975P-C).", "r²SCAN+rVV10 relaxation of a molecule in the DFT code, with the learned potential PET-MAD choosing the steps, 3 runs (2 to 4 atoms): 10 to 33 s each on 8 vCPUs (AMD EPYC).", "r²SCAN+rVV10 single point of a molecule in the DFT code, with a search for lower electronic states, 3 runs (2 to 4 atoms): 13 to 47 s each on 8 vCPUs (AMD EPYC, Intel Xeon).", "relaxations with the learned potential PET-MAD and D3(BJ) (66 atoms): 81 s on 8 vCPUs (AMD EPYC).", "search for the step's paths with the learned potential PET-MAD and D3(BJ) (66 atoms): 3,014 s on 16 vCPUs (AMD EPYC).", "starts for a second search with the learned potential PET-MAD and D3(BJ) (66 atoms): 129 s on 8 vCPUs (AMD EPYC).", "searches for saddles and their ends with a learned potential, and not DFT (66 atoms): 17 s on one shared H100.", "r²SCAN+rVV10 search for saddles and their ends in the DFT code, with the learned potential PET-MAD choosing the steps (66 atoms): 1,309 s on 16 vCPUs (AMD EPYC).", "first guesses at the step's saddles with the learned potential PET-MAD and D3(BJ) (66 atoms): 135 s on 16 vCPUs (AMD EPYC).", "relaxations with a learned potential, and not DFT (62 atoms): 9 s on one shared H100.", "checks of the proposed structures with the learned potential PET-MAD and D3(BJ) (66 atoms): 33 s on 8 vCPUs (Intel Xeon).", "rev-vdW-DF2 single point of a molecule in the DFT code, with a search for lower electronic states (4 atoms): 37 s on 8 vCPUs (Intel Xeon).", "RPBE single point of a molecule in the DFT code, with a search for lower electronic states (4 atoms): 8 s on 8 vCPUs (AMD EPYC).", "HSE06-D3(BJ) single point of a molecule in the DFT code, with a search for lower electronic states (4 atoms): 57 s on 8 vCPUs (Intel Xeon).", "ωB97M-V single point of a molecule in the DFT code, with a search for lower electronic states (4 atoms): 112 s on 8 vCPUs (Intel Xeon).", "rev-vdW-DF2 single point, with a search for lower electronic states (66 atoms): 77 s on 16 vCPUs (AMD EPYC).", "RPBE single point, with a search for lower electronic states (66 atoms): 103 s on 16 vCPUs (Intel Xeon).", "HSE06-D3(BJ) single point, with a search for lower electronic states (66 atoms): 1,356 s on 16 vCPUs (Intel Xeon).", "ωB97M-V single point, with a search for lower electronic states (66 atoms): 67 s on one H100.", "rev-vdW-DF2 single points on 3 structures in the DFT code, with a search for lower electronic states (66 atoms): 287 s on 16 vCPUs (AMD EPYC).", "RPBE single points on 3 structures in the DFT code, with a search for lower electronic states (66 atoms): 241 s on 16 vCPUs (AMD EPYC).", "HSE06-D3(BJ) single points on 3 structures in the DFT code, with a search for lower electronic states (66 atoms): 71 s on one H100.", "ωB97M-V single points on 3 structures in the DFT code, with a search for lower electronic states (66 atoms): 200 s on one H100.", "r²SCAN+rVV10 force constants by finite differences in the DFT code, 4 runs (62 to 66 atoms): 1,900 to 3,607 s each on 16 vCPUs (AMD EPYC 9755, Intel Xeon 6975P-C).", "r²SCAN+rVV10 force constants by finite differences in the DFT code (4 atoms): 149 s on 8 vCPUs (Intel Xeon)."]}